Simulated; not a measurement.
{"formula": "Ba3Zn3Ga", "space_group": "C2/m", "property": "electric field gradients and quadrupole couplings", "method": {"name": "r²SCAN", "program": "dft", "known_error": "In our tests on 74 crystals, 83 quadrupole couplings of various elements lay typically 10% from the measured ones, and within 25% four times in five, though small ones can be far off."}, "notes": ["The gradients are for atoms at rest. Vzz is the tensor's principal value of largest size. A coupling is the size of eQVzz/h, for the isotope's tabulated quadrupole moment Q (Stone, IAEA, INDC(NDS)-0833, 2021). A site's number counts its element's sites in the structure's order."], "caution": "Some of these results are doubtful; see the notes after them.", "structure": {"cell": {"a": 12.541, "b": 4.513, "c": 16.541, "beta": 108.28}, "sites": [["Ba", "4i", 0.0223, 0, 0.3931], ["Ba", "4i", 0.1009, 0, 0.9225], ["Ba", "4i", 0.2603, 0, 0.2404], ["Zn", "4i", 0.3104, 0, 0.4653], ["Zn", "4i", 0.402, 0, 0.9159], ["Zn", "4i", 0.4409, 0, 0.7636], ["Ga", "4i", 0.2677, 0, 0.6104]], "relaxed_in": "r²SCAN", "starting_structure": "a calculated one from the Alexandria database"}, "values": {"sites": {"Ba1": {"Vzz_1e21_V_per_m2": 8.41, "asymmetry": 0.54, "isotope": "137Ba", "quadrupole_coupling_size_MHz": 48.0, "highest_NQR_line_MHz": 25.1}, "Ba2": {"Vzz_1e21_V_per_m2": 5.93, "asymmetry": 0.77, "isotope": "137Ba", "quadrupole_coupling_size_MHz": 33.8, "highest_NQR_line_MHz": 18.5}, "Ba3": {"Vzz_1e21_V_per_m2": 6.86, "asymmetry": 0.63, "isotope": "137Ba", "quadrupole_coupling_size_MHz": 39.2, "highest_NQR_line_MHz": 20.8}, "Zn1": {"Vzz_1e21_V_per_m2": 4.82, "asymmetry": 0.47, "isotope": "67Zn", "quadrupole_coupling_size_MHz": 14.2, "highest_NQR_line_MHz": 4.11}, "Zn2": {"Vzz_1e21_V_per_m2": -4.93, "asymmetry": 0.83, "isotope": "67Zn", "quadrupole_coupling_size_MHz": 14.5, "highest_NQR_line_MHz": 3.96}, "Zn3": {"Vzz_1e21_V_per_m2": 5.65, "asymmetry": 0.64, "isotope": "67Zn", "quadrupole_coupling_size_MHz": 16.7, "highest_NQR_line_MHz": 4.68}, "Ga": {"Vzz_1e21_V_per_m2": -2.7, "asymmetry": 0.25, "Vzz_axis": "at 16° to its shortest bond (to Zn)", "isotope": "69Ga", "quadrupole_coupling_size_MHz": 11.2, "highest_NQR_line_MHz": 5.64}}}, "ground_state": {"method": "r²SCAN", "program": "dft", "energy_above_hull_meV_per_atom": 44, "magnetic_order": "none"}, "notes_on_the_results": {"notes": ["By Löwdin's projections, Ga's p orbital along the axis of Vzz holds 1.00 electrons, and the two across it 0.96 each on average. These counts move charge from anions to cations, so they compare only between sites with like neighbours, and to about 0.03 electron. In our tests an imbalance of under 0.2 electron followed the gradient poorly.", "At Ba1, Ba2, Ba3, Zn1, Zn2 and Zn3, a coarser mesh of k-points may change the gradient by up to a quarter, or by 0.04 × 10²¹ V/m² where it is small.", "Where the asymmetry is near 1, Vzz's sign and axis say little."]}, "run_times": {"this_property": ["r²SCAN single point with electric field gradients, 2 runs (14 atoms): 23 s (225 k-points) and 43 s (432 k-points) on 16 vCPUs (AMD EPYC).", "r²SCAN single point (14 atoms, 225 k-points): 33 s on 16 vCPUs (AMD EPYC).", "Together these used 26 vCPU-minutes."]}}